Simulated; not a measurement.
{"formula": "Ta2NbO7F", "space_group": "Cmmm", "property": "dielectric response", "method": {"name": "r²SCAN perturbation theory, at 0 K", "program": "dft", "known_error": "In our tests against measurements, in r²SCAN, electronic permittivities over 5, in transition metals' compounds, were typically 16% too high (12 crystals)."}, "notes": ["The indices and the reflectance, at normal incidence, hold well below the gap and above the vibrations, and the polarisability is by Clausius and Mossotti's relation. A single permittivity is a mean over directions, and the single index and the reflectance follow from the mean electronic permittivity. The principal indices are listed lowest first, and the birefringence is their spread.", "Tensors have x along a and y in the plane of a and b, and a Born tensor is that of the atom at its site's listed position, with a row for each direction of the field. An element's sites are numbered in the structure's order.", "The listed frequencies are harmonic, at Γ and transverse, with each degenerate set given once, and a negative one is imaginary. Stability away from Γ wasn't calculated.", "The values leave out spin–orbit coupling.", "The remaining notes are on the crystal's structure and ground state.", "The gap in r²SCAN is typically 20 to 30% too narrow, by our tests."], "values": {"static_permittivity": null, "electronic_permittivity": 5.41, "ionic_permittivity": null, "refractive_index": 2.33, "principal_refractive_indices": [2.15, 2.18, 2.617], "birefringence": 0.468, "reflectance_below_the_gap": 0.159, "electronic_polarisability_Å3_per_formula_unit": 18.8, "static_permittivity_tensor": null, "electronic_permittivity_tensor": [[4.62, 0, 0], [0, 4.75, 0], [0, 0, 6.85]], "born_charges_e": [{"site": "Ta", "mean": 7.5, "tensor": [[7.06, 0, 0], [0, 5.62, 0], [0, 0, 9.82]]}, {"site": "Nb", "mean": 8.63, "tensor": [[5.54, 0, 0], [0, 9.26, 0], [0, 0, 11.08]]}, {"site": "O1", "mean": -3.68, "tensor": [[-1.01, 0, 0], [0, -1.36, 0], [0, 0, -8.65]]}, {"site": "O2", "mean": -3.42, "tensor": [[-1.36, 0, 0], [0, -1.13, 0], [0, 0, -7.77]]}, {"site": "O3", "mean": -2.86, "tensor": [[-3.75, -0.96, 0], [-0.74, -3.41, 0], [0, 0, -1.42]]}, {"site": "F", "mean": -1.68, "tensor": [[-0.92, 0, 0], [0, -3.26, 0], [0, 0, -0.87]]}], "infrared_active_frequencies_cm-1": [-194, -77, 89, 143, 165, 203, 204, 215, 262, 318, 368, 428, 430, 491, 497, 518, 738], "permittivity_that_each_adds": null, "other_optical_frequencies_cm-1": [41, 184, 212, 258, 265, 276, 304, 309, 457, 481, 551, 692, 880], "highest_polar_longitudinal_frequency_cm-1": 962}, "structure": {"cell": {"a": 6.445, "b": 10.713, "c": 3.842}, "sites": [["Ta", "4i", 0, 0.3019, 0], ["Nb", "2a", 0, 0, 0], ["O", "2d", 0, 0, 0.5], ["O", "4j", 0, 0.3147, 0.5], ["O", "8p", 0.1913, 0.1464, 0], ["F", "2b", 0.5, 0, 0]], "relaxed_in": "r²SCAN", "starting_structure": "a calculated one, made by putting other elements into a structure from the Materials Project or the Crystallography Open Database and relaxing it with the learned potential PET-OMat"}, "ground_state": {"method": "r²SCAN", "program": "dft", "energy_above_hull_meV_per_atom": 11, "magnetic_order": "none"}, "notes_on_the_results": {"notes": ["The static permittivity is too unsure to count as a result. A vibration at Γ is imaginary, at 194i cm⁻¹, so in r²SCAN the crystal would distort, unless zero-point motion or heat holds it. The ions' response holds only at a minimum. Moving the atoms along the vibration at 194i cm⁻¹ would lower the space group to Cmm2. From the electrons and the real vibrations alone, the static permittivity would be 35.3 along a, 55.3 along b and 204 along c, with a mean of 98.1. That leaves out a polar vibration that came out imaginary or at zero, so a real crystal's value may be far higher for a field along that vibration's dipole.", "The lowest optical vibration's kinetic energy is 67% Nb and 32% O, and the highest one's 100% O.", "By site, the lowest vibration's kinetic energy is 67% Nb and 17% O3.", "The structure's symmetry forbids piezoelectricity."]}, "run_times": {"this_property": ["r²SCAN DFPT Γ-point phonons, permittivity and Born charges with their ground state (11 atoms, 120 k-points, further k-points of its own for the field's response): 29 s on 16 vCPUs (AMD EPYC)."]}}